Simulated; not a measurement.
{"formula": "Zr5InGa2", "space_group": "I4/mcm", "property": "electric field gradients and quadrupole couplings", "method": {"name": "r²SCAN", "program": "dft", "known_error": "In our tests on 74 crystals, none a known magnet or with a U, 83 quadrupole couplings lay typically 10% from the measured ones, but small ones can be far off, and in four salts with nearly degenerate d orbitals Fe's Mössbauer splittings were mostly 1.6 to 3 times too large."}, "notes": ["The gradients are for atoms at rest. Vzz is the tensor's principal value of largest size. A coupling is the size of eQVzz/h, for the isotope's tabulated quadrupole moment Q (Stone, IAEA, INDC(NDS)-0833, 2021). A site's number counts its element's sites in the structure's order.", "Spin–orbit coupling is left out, which can move the gradients at and beside In. In our tests it moved some heavy elements' by next to nothing, and Bi's in Bi₂Se₃ by over half.", "The gradients are those of the magnetic state, whose order, uneven filling of the orbitals or slight distortion can give a site a gradient or an asymmetry that the structure's symmetry forbids. Where it makes a site's atoms differ, the largest is given. An NQR line leaves out the hyperfine field of that order, which would split it.", "The remaining notes are on the crystal's structure and ground state.", "r²SCAN can give a metal moments that are too large, or that the real one lacks, and can choose the wrong order."], "caution": "Some of these results are doubtful; see the notes after them.", "values": {"sites": {"Zr1": {"Vzz_1e21_V_per_m2": 7.57, "asymmetry": 0.0, "isotope": "91Zr", "quadrupole_coupling_size_MHz": 32.2, "highest_NQR_line_MHz": 9.67}, "Zr2": {"Vzz_1e21_V_per_m2": -1.24, "asymmetry": 0.23, "isotope": "91Zr", "quadrupole_coupling_size_MHz": 5.29, "highest_NQR_line_MHz": 1.57}, "In": {"Vzz_1e21_V_per_m2": 0.29, "asymmetry": 0.0, "isotope": "115In", "quadrupole_coupling_size_MHz": 5.41, "highest_NQR_line_MHz": 0.901}, "Ga": {"Vzz_1e21_V_per_m2": -4.17, "asymmetry": 0.88, "Vzz_axis": "at right angles to c", "isotope": "69Ga", "quadrupole_coupling_size_MHz": 17.2, "highest_NQR_line_MHz": 9.68}}}, "structure": {"cell": {"a": 7.327, "c": 12.704}, "sites": [["Zr", "4c", 0, 0, 0], ["Zr", "16l", 0.1649, 0.6649, 0.1474], ["In", "4a", 0, 0, 0.25], ["Ga", "8h", 0.369, 0.869, 0]], "relaxed_in": "r²SCAN", "starting_structure": "a calculated one from the Alexandria database"}, "ground_state": {"method": "r²SCAN", "program": "dft", "energy_above_hull_meV_per_atom": 26, "magnetic_order": "ferromagnetic"}, "notes_on_the_results": {"notes": ["By Löwdin's projections, Ga's p orbital along the axis of Vzz holds 0.95 electrons, and the two across it 0.85 each on average. These counts move charge from anions to cations, so they compare only between sites with like neighbours, and to about 0.03 electron. In our tests an imbalance of under 0.2 electron followed the gradient poorly.", "At Zr1, Zr2 and In, a coarser mesh of k-points may change the gradient by up to a quarter, or by 0.04 × 10²¹ V/m² where it is small.", "Where the asymmetry is near 1, Vzz's sign and axis say little."]}, "run_times": {"this_property": ["r²SCAN single point with electric field gradients, 2 runs (16 atoms, spin-polarised): 39 s (600 k-points) and 45 s (245 k-points) on 16 vCPUs.", "r²SCAN single point (16 atoms, 245 k-points, spin-polarised): 84 s on 16 vCPUs (Intel Xeon).", "Together these used 45 vCPU-minutes."]}}